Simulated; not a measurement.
{"formula": "Rh", "space_group": "Fm-3m", "property": "relaxed structure and ground state", "method": {"name": "SCAN", "program": "VASP 6.6.1", "in_general": "The crystal is relaxed with density functional theory in VASP, a plane-wave PAW code, using SCAN, a meta-GGA functional, with spin. DFT starts from a learned potential's guess (PET-MAD or PET-OMat) where that lies near the starting structure, and from the starting structure too where the guess goes far. A few collinear magnetic orders are tried wherever a moment survives, and the relaxation keeps the starting symmetry unless such an order lowers it. All this is at 0 K, for perfectly ordered crystals, without zero-point energy, spin–orbit coupling, a Hubbard U or long-range dispersion forces. VASP gives the energies, forces and stresses, and our own optimiser moves the atoms and the cell, with the stress corrected for the finite cutoff."}, "structure": {"cell": {"a": 3.786}, "sites": [["Rh", "4a", 0, 0, 0]], "relaxed_in": "SCAN", "starting_structure": "a measured one from the Crystallography Open Database", "before_relaxation": {"space_group": "Fm-3m", "cell": {"a": 3.803}, "sites": [["Rh", "4a", 0, 0, 0]]}}, "values": {"volume_Å3_per_atom": 13.57, "density_g_per_cm3": 12.6, "formation_energy_eV_per_atom": 0.0, "band_gap_eV": 0.0, "magnetic_order": "none"}, "measured": ["Measured at an unlisted temperature: a = 3.803 Å (Wyckoff, Crystal Structures, volume 1, 1963; COD 9008482). The relaxed volume is 1.3% smaller."], "notes_on_the_results": {"notes": ["Relaxed Rh: space group Fm-3m, 1 atom in the primitive cell, 13.57 Å³ per atom, 12.60 g/cm³", "Neighbours: Rh has 12 Rh at 2.68 Å [cuboctahedron].", "Formation energy: 0.000 eV per atom, from fcc Rh (space group Fm-3m).", "Magnetism: no moments. No lower state came from starting with parallel or opposed spins.", "Band gap (SCAN): none, so it is a metal. The density of states at the Fermi level, averaged over about 0.1 eV, is 1.19 per eV per atom."]}, "run_times": {"this_calculation": ["VASP, SCAN single point, 5 runs (light settings): from 17 s (1 atom, 7×7×7 k-mesh, spin-polarised) to 73 s (2 atoms, 1,372 k-points, spin-polarised) on 4 vCPUs, summing to 3.4 min.", "The learned potential PET-OMat, finite-difference Hessian to precondition DFT's relaxation, 2 runs (1 atom): 8 to 9 s each on 4 vCPUs (Intel Xeon).", "VASP, SCAN relaxation, 2 runs (1 atom, 3 steps): 52 s (15×15×15 k-mesh) and 56 s (20×20×20 k-mesh) on 4 vCPUs (AMD EPYC).", "VASP, SCAN single point with band energies (1 atom, 15×15×15 k-mesh, bands at 256 k-points): 34 s on 4 vCPUs (AMD EPYC).", "Together these used 24 vCPU-minutes."]}}